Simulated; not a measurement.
{"title": "Selective deposition: a molecule's loss from a full layer of SiMe₂(NMe₂)₂ [bis(dimethylamino)dimethylsilane] on amorphous TiO₂ with 4.1 OH per nm², by H₂O [water]", "notation": "A star marks what is bound to the surface. Where an atom or a bond is called the face's, it may be the layer's.", "scope": "Only a few sorts of loss were searched, and “the by-product” is whatever leaves the layer. No other isomer of what leaves was searched.", "series": [{"series": "Selective deposition: a molecule's loss from a layer of SiMe₂(NMe₂)₂ [bis(dimethylamino)dimethylsilane] on each surface, by H₂O [water]", "what_changes": "the surface"}, {"series": "Selective deposition: a molecule's loss from a layer of each inhibitor on amorphous TiO₂ with 4.1 OH per nm², by H₂O [water]", "what_changes": "the inhibitor"}, {"series": "Selective deposition: a molecule's loss from a layer of SiMe₂(NMe₂)₂ [bis(dimethylamino)dimethylsilane] on amorphous TiO₂ with 4.1 OH per nm², by each co-reactant", "what_changes": "the co-reactant"}], "method": {"slab": "The slab is a free film of fixed area, which a learned potential quenched from the melt and r²SCAN+rVV10 relaxed. Its lower part is held, and its back is bare. r²SCAN+rVV10 chose the places of three split water molecules on top, and found none of the potential's annealed forms lower. It carries a layer of SiC₄H₁₂N from SiMe₂(NMe₂)₂, held by Si–O and N–Ti bonds, in place of some of the face's H (SiMe₂(NMe₂)₂ + H* → SiC₄H₁₂N* + C₂H₇N), with 3 in the cell, or 2.0 per nm². Learned potentials proposed that packing, and it's full by our own criterion. For each sort of loss up to three molecules were tried, from the half that the potential finds better held (or the nearest pairs, for a disulfide), and the easiest is given. A weaker one may go sooner, and the last ones later. For this record DFT relaxed all but the 47 held atoms of the slab's 168 (Ti₃₆Si₃C₁₂H₃₉N₃O₇₅), in a periodic cell of 13.00 by 13.00 Å at 120° (1.46 nm²) that is 30 Å high.", "dft": "Plane-wave PAW DFT in our DFT code, with a cutoff of 540 eV (around which the plane waves fade out), the Γ point alone, Gaussian smearing of 0.01 eV and a dipole correction. Each gas is one molecule in a box, at the same cutoff. Structures were converged on r²SCAN+rVV10's own forces, to 0.03 eV/Å unless a doubt says otherwise, by our optimiser, in which a learned potential only chooses the next point. Each energy is then a single point with a search for lower electronic states, magnetic ones included. The values in HSE06-D3(BJ), optB88-vdW and rev-vdW-DF2 are such single points on r²SCAN+rVV10's structures, and not those methods' own minima or saddles. VASP 6.6.1 repeated r²SCAN+rVV10's single points, with its own PAW datasets and a cutoff of 600 eV. ωB97M-V was run only where r²SCAN+rVV10 gives the slab a gap of over 1.2 eV in all the states concerned.", "search_for_poses": "The bound state is the lowest unreacted one that the searches for reactions met, so only places near the reacting sites were tried.", "search_for_reactions": "The sorts of reaction were chosen by rule, from the molecule's groups and the face's sites. Each was searched with the potential PET-MAD (PET-MAD-S 1.6, learned from r²SCAN without spin), with D3(BJ) added, from many docked starts at a few sites of each kind, by climbing from half-made bonds and by driving them. DFT followed the likeliest paths of the likeliest sorts, going by their tops and by how firmly their products are held. A product is its own path's, and a lower one may lie at another site. A saddle has a negative curvature in DFT, and was followed down on both sides. No barrier was searched for between the gas, the bound state and a path's own start. A lower path, or another reaction altogether, may exist.", "warnings": "The optimiser's points go through the program's interface for dynamics, which can warn of a trajectory's energy whenever the search jumps to an unrelated structure. A real change of electronic state at a given structure shows against its single point, and is then listed as a doubt.", "states": "All of these are r²SCAN+rVV10's, unless a key names another method. An atom's number is its place in the cell, and a bonded neighbour is any atom within about 1.3 times the sum of the covalent radii, which at a saddle can be a mere contact. Energies count from the surface before the step, with any arriving gas far away. An imaginary wavenumber is from DFT's curvature along a direction that the optimiser's model gave, so its size is a lower limit. A slab's gap and edges are those of the whole thin slab at its k-points, surface states and underside included, so they aren't the material's own. Where a molecule has no bound empty level, its LUMO is a state of its box. The dipole is the whole cell's, and is positive where its positive end is on top. Lists of vibrations hold the other atoms still, and so can give a smaller imaginary one. Positions are those of the molecule and the atoms that hold it, with the vacuum along +z."}, "known_errors": ["This method's transition states missed our check against measurements: r²SCAN+rVV10 put 18 of 19, mostly of small molecules on silicon and metals, lower against the gas than experiments do, and was off by 0.38 eV on average (76% of their mean size, or 3.7 decades in a rate at 250 °C), and rev-vdW-DF2 by 0.30 eV (59%). A second check judged r²SCAN+rVV10's mean errors by pass marks that we fixed beforehand. Its measurements are mostly of small molecules, and its desorptions mostly of weakly bound ones, near 200 K. The 55 free-energy barriers to desorption from metals were 22% off, mostly too high, which passes, but is no better than guessing one value for all (rev-vdW-DF2 was 30% off, mostly too low, and misses). Without Au and Ag r²SCAN+rVV10's error is 32%, which would miss. The 31 on bare oxides and graphite were 18% off, which passes (rev-vdW-DF2 was 29% off, and misses). The 20 prefactors of desorption were 1.5 decades off, mostly too high, which only just passes, but is no better than guessing one value for all. The 16 free-energy barriers to a first reaction on metals were 26% off, mostly too low, which misses (rev-vdW-DF2 was 26% off, mostly too low, and misses). The 14 free-energy barriers to a layer's decomposition on metals were 51% off, mostly too high, which misses, and is no better than guessing one value for all (rev-vdW-DF2 was 50% off, and misses). The worst was four times too high, in a perfect layer that left its fragments no free site, and 3 more layers gave no value. The 10 chances that a precursor reacts at a collision were 4.2 decades off, too high in 8, which misses, and is no better than guessing one value for all (rev-vdW-DF2 was 4.0 decades off, too high in 8, and misses). About half of those references are our estimates from the dose that saturates a face, whereas the calculation is for its best site. The 12 chances that H₂ or CH₄ reacts at a collision with a metal were 1.6 decades off, too high in 12, which passes (rev-vdW-DF2 was 1.0 decades off, too high in 10, and passes). The 43 full layers' densities were 27% off, which misses. On metals the outcome was right for 42 of 43 molecules that react on heating, and 18 of 27 that leave whole, which misses. Another 5 of its slowest cases hadn't ended. No rate was checked for a precursor of Mo, Ru or Hf, on a native oxide, or for any precursor on a layer.", "Outside the rates, energies are electronic ones, extrapolated to no smearing, with no zero-point, thermal or entropy terms and no spin–orbit coupling. They hold for this slab and coverage, and the slab's size wasn't varied for this case.", "The layer is one small, perfect patch, and its neighbours' rearranging adds noise to every energy. A molecule beside a gap, a step or an earlier loss may go much sooner. One that has made further bonds to the face or to its neighbours, which this layer leaves out, may go much later.", "These are calculated steps on ideal slabs, and no forecast of whether or where a film grows, even where the methods agree. A rule that we built on such steps called 22 of 50 published cases of selective deposition rightly (44%), where always saying “no selectivity” gets 25."], "doubts": ["Some of these results are doubtful; see the notes after them."], "binding": {"value": {"quantity": "adsorption energy, which is negative where it binds. With its sign turned it's the barrier to desorption, if none lies in the way of adsorption", "eV": {"r²SCAN+rVV10": -0.8, "HSE06-D3(BJ)": -0.66, "optB88-vdW": -0.67, "rev-vdW-DF2": -0.62, "r²SCAN+rVV10 in VASP": -0.81}, "agreement": "The slab's 4 methods with dispersion agree on the sign, and span 0.18 eV, or 23% of r²SCAN+rVV10's value."}, "held_by": "1 bond between its O and the face's Ti and 2 hydrogen bonds between its H and the face's O", "shortest_distances_Å": {"its O to the face's Ti": 2.17, "its H to the face's O": 1.69}, "its_most_stretched_bond": "O–H, by 3%", "states": {"the surface alone": {"bonded_neighbours_Å": {"Ti28": "O89 1.76, O38 1.84, O14 1.84, O102 2.05, O110 2.07", "O113": "Si133 1.64, Ti100 1.84"}, "bader_charges_e": {"Ti28": 2.3, "O113": -1.39}, "gap_eV": {"r²SCAN+rVV10": 1.35, "HSE06-D3(BJ)": 2.44}, "band_edges_from_the_vacuum_eV": {"r²SCAN+rVV10": {"highest_filled": -5.0, "lowest_empty": -3.65}, "HSE06-D3(BJ)": {"highest_filled": -5.66, "lowest_empty": -3.22}}, "dipole_e_Å": 1.06}, "the free molecule": {"bonded_neighbours_Å": {"O169": "H170 0.96, H171 0.96", "H170": "O169 0.96"}, "bader_charges_e": {"O169": -1.13, "H170": 0.57}, "homo_lumo_gap_eV": {"r²SCAN+rVV10": 7.22, "HSE06-D3(BJ)": 7.97}}, "the bound molecule": {"bonded_neighbours_Å": {"Ti28": "O89 1.77, O38 1.82, O14 1.92, O102 2.09, O110 2.13, O169 2.17", "O113": "Si133 1.66, Ti100 1.91", "O169": "H171 0.96, H170 0.99, Ti28 2.17", "H170": "O169 0.99"}, "bader_charges_e": {"Ti28": 2.34, "O113": -1.44, "O169": -1.21, "H170": 0.64, "sum over the atoms from the gas": 0.04}, "gap_eV": {"r²SCAN+rVV10": 1.37, "HSE06-D3(BJ)": 2.47}, "dipole_e_Å": 1.09}}, "vibrations": {"method": "r²SCAN+rVV10, harmonic, with imaginary wavenumbers written as negative", "moving_atoms": "H2O2", "zero_point_energy_less_the_reactants_eV": 0.12, "wavenumbers_per_cm": [3820, 3194, 1584, 942, 696, 626, 529, 473, 362, 305, 238, 176]}, "positions_Å": "O14 3.53 10.58 14.11; Ti28 2.70 10.02 15.76; O38 4.09 9.02 16.38; O89 1.51 8.80 15.30; Ti100 -0.25 8.15 15.40; O102 1.37 11.62 15.56; O110 3.41 11.73 16.81; O113 -0.58 8.84 17.15; Si133 -0.48 7.53 18.16; O169 1.74 9.97 17.71; H170 0.78 9.75 17.57; H171 1.82 10.85 18.07"}, "reactions": [{"sort": "the group's replacement by the co-reactant", "equation": "C₄H₁₂NOSi* + H₂O → C₄H₁₃NOSi + OH*", "reacting_bonds": {"where_the_path's_search_began": "at a Ti atom bonded to one N and five O, with its proton passed on by an OH bonded to two Ti, for the first molecule that was tried", "bonds_to_form": ["H112–O113", "H170–O102", "O169–Ti100"], "bonds_to_break": ["O169–H170", "O102–H112"], "bonds_free_to_break_or_stay": ["N143–Ti100", "O113–Ti100"]}, "outcome": "Two saddles were found on the path.", "doubts": ["Some of these results are doubtful; see the notes after them."], "values": [{"quantity": "barrier, from the bound molecule to the highest saddle", "eV": {"r²SCAN+rVV10": 1.15, "HSE06-D3(BJ)": 1.27, "optB88-vdW": 1.14, "rev-vdW-DF2": 1.09, "r²SCAN+rVV10 in VASP": 1.15}, "agreement": "The slab's 4 methods with dispersion span 0.18 eV, or 16% of r²SCAN+rVV10's value."}, {"quantity": "energy of the highest saddle, from the reactants apart", "eV": {"r²SCAN+rVV10": 0.35, "HSE06-D3(BJ)": 0.61, "optB88-vdW": 0.47, "rev-vdW-DF2": 0.47, "r²SCAN+rVV10 in VASP": 0.34}, "agreement": "The slab's 4 methods with dispersion agree on the sign, and span 0.26 eV, or 74% of r²SCAN+rVV10's value."}, {"quantity": "reaction energy with all the products on the surface, from the reactants apart", "eV": {"r²SCAN+rVV10": -0.59, "HSE06-D3(BJ)": -0.39, "optB88-vdW": -0.44, "rev-vdW-DF2": -0.38, "r²SCAN+rVV10 in VASP": -0.6}, "agreement": "The slab's 4 methods with dispersion agree on the sign, and span 0.21 eV, or 36% of r²SCAN+rVV10's value."}, {"quantity": "reaction energy with the by-product in the gas, from the reactants apart", "eV": {"r²SCAN+rVV10": 1.06, "HSE06-D3(BJ)": 1.24, "optB88-vdW": 1.24, "rev-vdW-DF2": 0.96, "r²SCAN+rVV10 in VASP": 1.07}, "agreement": "The slab's 4 methods with dispersion agree on the sign, and span 0.28 eV, or 26% of r²SCAN+rVV10's value."}, {"quantity": "desorption energy of the by-product, which includes the surface's relaxation afterwards, with no barrier searched for", "eV": {"r²SCAN+rVV10": 1.65, "HSE06-D3(BJ)": 1.62, "optB88-vdW": 1.68, "rev-vdW-DF2": 1.34, "r²SCAN+rVV10 in VASP": 1.66}, "agreement": "The slab's 4 methods with dispersion agree on the sign, and span 0.34 eV, or 21% of r²SCAN+rVV10's value."}], "states": [{"state": "the path's start", "is": "a minimum", "energy_eV": -0.02, "lengths_Å": {"H112–O113": 2.37, "H170–O102": 1.69, "O169–Ti100": 2.13, "O169–H170": 1.0, "O102–H112": 0.97, "N143–Ti100": 2.38, "O113–Ti100": 3.58}, "other_bonds_since_the_reactants": "Ti28–O113 formed, and O14–Ti103 parted"}, {"state": "saddle 1", "is": "a saddle", "energy_eV": 0.35, "lengths_Å": {"H112–O113": 1.22, "H170–O102": 1.61, "O169–Ti100": 2.14, "O169–H170": 1.01, "O102–H112": 1.21, "N143–Ti100": 2.35, "O113–Ti100": 3.6}, "angles_deg": {"O102–H112–O113": 149, "Ti100–O113–H112": 83, "O169–H170–O102": 161, "H112–O102–H170": 77, "H170–O169–Ti100": 109, "N143–Ti100–O169": 81, "O113–Ti100–O169": 53}, "imaginary_wavenumber_per_cm": 929, "bonded_neighbours_Å": {"Ti100": "O11 1.82, O89 1.84, O71 1.91, O50 2.08, O169 2.14, N143 2.35", "O102": "H112 1.21, Ti49 1.89, Ti28 2.19", "H112": "O102 1.21, O113 1.22, Ti28 2.11", "O113": "H112 1.22, Si133 1.62, Ti28 2.09", "N143": "C142 1.48, C144 1.49, Si133 1.82, Ti100 2.35", "O169": "H171 0.97, H170 1.01, Ti100 2.14", "H170": "O169 1.01"}, "bader_charges_e": {"Ti100": 2.33, "O102": -1.24, "H112": 0.62, "O113": -1.49, "N143": -1.44, "O169": -1.23, "H170": 0.65}, "gap_eV": {"r²SCAN+rVV10": 1.34, "HSE06-D3(BJ)": 2.45}, "dipole_e_Å": 1.09, "other_bonds_since_the_reactants": "Ti28–H112 and Ti28–O113 formed"}, {"state": "intermediate 1", "is": "a minimum", "energy_eV": -0.06, "lengths_Å": {"H112–O113": 0.96, "H170–O102": 1.54, "O169–Ti100": 2.15, "O169–H170": 1.03, "O102–H112": 2.35, "N143–Ti100": 2.42, "O113–Ti100": 3.62}, "other_bonds_since_the_reactants": "Ti28–O113 formed"}, {"state": "saddle 2", "is": "a saddle", "energy_eV": -0.02, "lengths_Å": {"H112–O113": 0.96, "H170–O102": 1.26, "O169–Ti100": 2.06, "O169–H170": 1.17, "O102–H112": 2.25, "N143–Ti100": 2.43, "O113–Ti100": 3.59}, "angles_deg": {"O102–H112–O113": 109, "Ti100–O113–H112": 93, "O169–H170–O102": 168, "H112–O102–H170": 67, "H170–O169–Ti100": 110, "N143–Ti100–O169": 88, "O113–Ti100–O169": 52}, "imaginary_wavenumber_per_cm": 624, "bonded_neighbours_Å": {"Ti100": "O11 1.81, O89 1.85, O71 1.91, O169 2.06, O50 2.10, N143 2.43", "O102": "Ti49 1.87, Ti28 2.03", "H112": "O113 0.96", "O113": "H112 0.96, Si133 1.67, Ti28 2.28", "N143": "C142 1.48, C144 1.49, Si133 1.79, Ti100 2.43", "O169": "H171 0.97, H170 1.17, Ti100 2.06", "H170": "O169 1.17"}, "bader_charges_e": {"Ti100": 2.33, "O102": -1.22, "H112": 0.62, "O113": -1.43, "N143": -1.47, "O169": -1.23, "H170": 0.64}, "gap_eV": {"r²SCAN+rVV10": 1.46, "HSE06-D3(BJ)": 2.59}, "dipole_e_Å": 1.27, "other_bonds_since_the_reactants": "Ti28–O113 formed"}, {"state": "the path's end", "is": "a minimum", "energy_eV": -0.59, "lengths_Å": {"H112–O113": 0.98, "H170–O102": 0.97, "O169–Ti100": 1.86, "O169–H170": 2.94, "O102–H112": 2.32, "N143–Ti100": 2.42, "O113–Ti100": 3.34}, "bonded_neighbours_Å": {"Ti100": "O11 1.84, O169 1.86, O89 1.88, O71 1.92, O50 2.18, N143 2.42", "O102": "H170 0.97, Ti49 1.96, Ti28 2.08", "H112": "O113 0.98", "O113": "H112 0.98, Si133 1.67, Ti28 2.26", "N143": "C144 1.48, C142 1.48, Si133 1.80, Ti100 2.42", "O169": "H171 0.96, Ti100 1.86", "H170": "O102 0.97"}, "bader_charges_e": {"Ti100": 2.35, "O102": -1.26, "H112": 0.64, "O113": -1.46, "N143": -1.47, "O169": -1.2, "H170": 0.63}, "gap_eV": {"r²SCAN+rVV10": 1.38, "HSE06-D3(BJ)": 2.49}, "dipole_e_Å": 1.13, "other_bonds_since_the_reactants": "Ti28–O113 formed"}, {"state": "the surface after the step", "is": "a minimum", "lengths_Å": {"H170–O102": 0.97, "O169–Ti100": 1.82, "O169–H170": 3.44}, "bonded_neighbours_Å": {"Ti100": "O11 1.79, O169 1.82, O89 1.86, O71 1.92, O50 2.17", "O102": "H170 0.97, Ti49 1.96, Ti28 2.06", "O169": "H171 0.96, Ti100 1.82", "H170": "O102 0.97"}, "bader_charges_e": {"Ti100": 2.33, "O102": -1.25, "O169": -1.14, "H170": 0.63}, "gap_eV": {"r²SCAN+rVV10": 1.14, "HSE06-D3(BJ)": 2.24}, "band_edges_from_the_vacuum_eV": {"r²SCAN+rVV10": {"highest_filled": -5.12, "lowest_empty": -3.98}, "HSE06-D3(BJ)": {"highest_filled": -5.79, "lowest_empty": -3.56}}, "dipole_e_Å": 0.8}, {"state": "the leaving gas", "is": "a molecule of SiC₄H₁₃NO", "lengths_Å": {"H112–O113": 0.96}, "bonded_neighbours_Å": {"H112": "O113 0.96", "O113": "H112 0.96, Si133 1.65", "N143": "C142 1.45, C144 1.45, Si133 1.72"}, "bader_charges_e": {"H112": 0.58, "O113": -1.43, "N143": -1.53}, "homo_lumo_gap_eV": {"r²SCAN+rVV10": 4.87, "HSE06-D3(BJ)": 5.25}}], "vibrations_at_its_top": {"method": "r²SCAN+rVV10, harmonic, with imaginary wavenumbers written as negative", "moving_atoms": "C4H15NO3SiTi", "zero_point_energy_less_the_reactants_eV": -0.0, "wavenumbers_per_cm": [3738, 3138, 3124, 3122, 3108, 3102, 3097, 3093, 3049, 3025, 3017, 2991, 2977, 2846, 1658, 1614, 1505, 1488, 1485, 1469, 1457, 1454, 1447, 1445, 1441, 1424, 1279, 1276, 1269, 1241, 1178, 1123, 1108, 1031, 993, 944, 911, 848, 834, 806, 749, 702, 694, 687, 637, 599, 520, 505, 458, 450, 422, 389, 358, 357, 343, 338, 325, 306, 300, 270, 258, 252, 231, 228, 210, 209, 204, 173, 163, 143, 134, 99, 76, 50, -921]}, "positions_Å": {"saddle 1": "O11 -1.19 9.01 13.84; Ti28 2.75 10.01 15.80; Ti49 2.49 13.05 15.79; O50 0.50 6.86 13.87; O71 -1.66 6.97 15.53; O89 1.44 8.89 15.18; Ti100 -0.28 8.24 15.22; O102 1.27 11.61 15.92; H112 1.31 11.02 16.97; O113 1.70 10.06 17.61; Si133 0.90 8.96 18.50; C134 -0.46 9.79 19.45; H135 -1.23 10.20 18.79; H136 -0.93 9.14 20.19; H137 -0.02 10.63 19.99; C138 2.13 8.16 19.63; H139 3.00 7.81 19.08; H140 1.72 7.32 20.19; H141 2.48 8.90 20.36; C142 -0.93 7.04 18.17; N143 0.21 7.66 17.44; C144 1.19 6.58 17.14; H145 -1.76 7.74 18.23; H146 -0.63 6.73 19.18; H147 -1.27 6.16 17.63; H148 0.73 5.86 16.45; H149 1.47 6.04 18.04; H150 2.08 7.00 16.67; O169 -0.80 10.09 16.17; H170 -0.11 10.79 15.93; H171 -1.64 10.42 15.83", "the surface after the step": "O11 -1.16 9.19 14.00; Ti28 2.69 10.04 15.61; Ti49 2.54 13.12 15.78; O50 0.47 6.88 13.84; O71 -1.64 6.86 15.55; O89 1.42 8.82 15.35; Ti100 -0.35 8.26 15.31; O102 1.34 11.59 15.57; O169 -0.78 9.08 16.87; H170 0.56 11.62 14.98; H171 -1.64 8.95 17.28"}, "notes_on_the_results": {"doubts": ["The path's start lies 0.48 eV above the adsorbed complex. No path up to it was converged, so a higher saddle may lie there."]}}, {"sort": "the group's removal with the co-reactant", "equation": "C₄H₁₂NSi* + H₂O → C₄H₁₃NOSi + H*", "reacting_bonds": {"where_the_path's_search_began": "with its hydrogen going to an O atom bonded to one Si and one Ti, for the first molecule that was tried", "bonds_to_form": ["Si133–O169", "H170–O113"], "bonds_to_break": ["O169–H170", "Si133–O113"], "bonds_free_to_break_or_stay": ["N143–Ti100"]}, "outcome": "One saddle was found on the path.", "values": [{"quantity": "barrier, from the bound molecule to the highest saddle", "eV": {"r²SCAN+rVV10": 1.1, "HSE06-D3(BJ)": 1.13, "optB88-vdW": 1.07, "rev-vdW-DF2": 1.06, "r²SCAN+rVV10 in VASP": 1.11}, "agreement": "The slab's 4 methods with dispersion span 0.07 eV, or 6% of r²SCAN+rVV10's value."}, {"quantity": "energy of the highest saddle, from the reactants apart", "eV": {"r²SCAN+rVV10": 0.29, "HSE06-D3(BJ)": 0.47, "optB88-vdW": 0.4, "rev-vdW-DF2": 0.45, "r²SCAN+rVV10 in VASP": 0.3}, "agreement": "The slab's 4 methods with dispersion agree on the sign, and span 0.18 eV, or 62% of r²SCAN+rVV10's value."}, {"quantity": "reaction energy with all the products on the surface, from the reactants apart", "eV": {"r²SCAN+rVV10": -0.46, "HSE06-D3(BJ)": -0.25, "optB88-vdW": -0.35, "rev-vdW-DF2": -0.28, "r²SCAN+rVV10 in VASP": -0.46}, "agreement": "The slab's 4 methods with dispersion agree on the sign, and span 0.21 eV, or 46% of r²SCAN+rVV10's value."}, {"quantity": "reaction energy with the by-product in the gas, from the reactants apart", "eV": {"r²SCAN+rVV10": 1.08, "HSE06-D3(BJ)": 1.27, "optB88-vdW": 1.24, "rev-vdW-DF2": 0.96, "r²SCAN+rVV10 in VASP": 1.1}, "agreement": "The slab's 4 methods with dispersion agree on the sign, and span 0.31 eV, or 29% of r²SCAN+rVV10's value."}, {"quantity": "desorption energy of the by-product, which includes the surface's relaxation afterwards, with no barrier searched for", "eV": {"r²SCAN+rVV10": 1.54, "HSE06-D3(BJ)": 1.52, "optB88-vdW": 1.59, "rev-vdW-DF2": 1.24, "r²SCAN+rVV10 in VASP": 1.56}, "agreement": "The slab's 4 methods with dispersion agree on the sign, and span 0.35 eV, or 23% of r²SCAN+rVV10's value."}], "states": [{"state": "the saddle", "is": "a saddle", "energy_eV": 0.29, "lengths_Å": {"Si133–O169": 2.19, "H170–O113": 0.97, "O169–H170": 2.05, "Si133–O113": 1.76, "N143–Ti100": 2.43}, "angles_deg": {"H170–O169–Si133": 66, "O113–Si133–O169": 75, "O169–H170–O113": 101, "Si133–O113–H170": 112}, "imaginary_wavenumber_per_cm": 134, "bonded_neighbours_Å": {"Ti100": "O11 1.79, O89 1.86, O71 1.90, O50 2.04, O113 2.09, N143 2.43", "O113": "H170 0.97, Si133 1.76, Ti100 2.09", "Si133": "O113 1.76, O169 2.19, N143 1.79, C138 1.88, C134 1.88", "N143": "C144 1.47, C142 1.48, Si133 1.79, Ti100 2.43", "O169": "H171 0.96, Ti28 2.00, Si133 2.19", "H170": "O113 0.97"}, "bader_charges_e": {"Ti100": 2.34, "O113": -1.39, "Si133": 3.07, "N143": -1.49, "O169": -1.26, "H170": 0.63}, "gap_eV": {"r²SCAN+rVV10": 1.18, "HSE06-D3(BJ)": 2.29}, "dipole_e_Å": 1.0, "other_bonds_since_the_reactants": "Ti28–O169 formed"}, {"state": "the path's end", "is": "a minimum", "energy_eV": -0.46, "lengths_Å": {"Si133–O169": 1.69, "H170–O113": 0.97, "O169–H170": 2.38, "Si133–O113": 2.92, "N143–Ti100": 2.41}, "bonded_neighbours_Å": {"Ti100": "O113 1.82, O11 1.86, O89 1.90, O71 1.91, O50 2.22, N143 2.41", "O113": "H170 0.97, Ti100 1.82", "Si133": "O169 1.69, N143 1.79, C138 1.85, C134 1.85", "N143": "C144 1.48, C142 1.49, Si133 1.79, Ti100 2.41", "O169": "H171 0.97, Si133 1.69, Ti28 2.28", "H170": "O113 0.97"}, "bader_charges_e": {"Ti100": 2.34, "O113": -1.15, "Si133": 3.09, "N143": -1.48, "O169": -1.43, "H170": 0.61}, "gap_eV": {"r²SCAN+rVV10": 1.39, "HSE06-D3(BJ)": 2.48}, "dipole_e_Å": 1.26, "other_bonds_since_the_reactants": "Ti28–O169 formed"}, {"state": "the surface after the step", "is": "a minimum", "lengths_Å": {"H170–O113": 0.96}, "bonded_neighbours_Å": {"Ti100": "O11 1.79, O113 1.82, O89 1.88, O71 1.89, O50 2.20", "O113": "H170 0.96, Ti100 1.82", "H170": "O113 0.96"}, "bader_charges_e": {"Ti100": 2.33, "O113": -1.14, "H170": 0.59}, "gap_eV": {"r²SCAN+rVV10": 1.06, "HSE06-D3(BJ)": 2.16}, "band_edges_from_the_vacuum_eV": {"r²SCAN+rVV10": {"highest_filled": -5.07, "lowest_empty": -4.0}, "HSE06-D3(BJ)": {"highest_filled": -5.74, "lowest_empty": -3.58}}, "dipole_e_Å": 0.78}]}], "rates": {"about": "Rates are by transition-state theory, from each named method's energies on r²SCAN+rVV10's structures, with a value for each temperature. The spread is the range of the methods' logarithms. rev-vdW-DF2 and optB88-vdW are close kin, so their agreement shows little. Gases are ideal, with their translation, rigid rotation, symmetry number and spin. Calculated vibrations are r²SCAN+rVV10's harmonic ones, of the whole molecule and of the surface's light atoms that it engages. A small imaginary one counts as real, and any under 50 cm⁻¹ is raised to that. Estimated vibrations come from a rule of ours, which turns a gas's rigid motions into soft vibrations and is fitted to calculated ones, so their prefactors are only typical ones. On 919 calculated states, most of them outside that fit, it misses the free energy's thermal part by 12% on average (about 13-fold in a rate at 280 °C), and by far more with bulky ligands, so it's shifted to match a like calculated state where there is one. Every site is taken to cover 0.2 nm², to match the calculated one, to ignore its neighbours and to trap each molecule that strikes it while it's empty. Desorption follows from that by detailed balance. “At once” marks a constant over kT/h, about 10¹³ s⁻¹, where this theory fails and no spread is given. A reaction's rate is how fast an unreacted site is converted for good, if that were its only reaction. A layer's group that leaves as a molecule counts as lost only once it's in the gas. The rate includes the wait for a molecule, so it can't exceed the collisions, and methods that all reach that limit may still differ on the barrier. Tunnelling, other conformers and a weakly bound molecule's free gliding are left out, so the spread isn't the whole error. These are single steps on an ideal face, and not rates of growth.", "celsius": [150, 250, 350, 450], "gas_pressure_Pa": 10, "log10_collisions_with_a_site_per_second": [4.8, 4.7, 4.7, 4.7], "the_whole_molecule": {"vibrations": "calculated", "entropy_of_adsorption_J_per_mol_K_at_250_C_and_1_bar": -157, "desorption": {"log10_prefactor_per_second_at_250_C": 16.7, "arrhenius_activation_energy_eV_at_250_C": {"r²SCAN+rVV10": 0.7, "rev-vdW-DF2": 0.51, "optB88-vdW": 0.56, "HSE06-D3(BJ)": 0.55}, "log10_rate_constant_per_second": {"r²SCAN+rVV10": [8.4, 10.0, 11.1, 11.9], "rev-vdW-DF2": [10.7, 11.8, 12.6, 13.2], "optB88-vdW": [10.0, 11.3, 12.2, 12.8], "HSE06-D3(BJ)": [10.2, 11.4, 12.3, 12.9], "spread": [2.3, 1.8, 1.5, 1.3]}}, "log10_share_of_sites_taken_if_it_did_not_react": {"r²SCAN+rVV10": [-3.7, -5.3, -6.4, -7.2], "rev-vdW-DF2": [-5.9, -7.1, -7.9, -8.5], "optB88-vdW": [-5.2, -6.6, -7.5, -8.1], "HSE06-D3(BJ)": [-5.4, -6.7, -7.6, -8.2], "spread": [2.2, 1.8, 1.5, 1.3]}}, "reactions": [{"equation": "C₄H₁₂NOSi* + H₂O → C₄H₁₃NOSi + OH*", "vibrations": "calculated", "over_its_transition_state_from_the_bound_molecule": {"log10_prefactor_per_second_at_250_C": 12.3, "arrhenius_activation_energy_eV_at_250_C": {"r²SCAN+rVV10": 1.03, "rev-vdW-DF2": 0.97, "optB88-vdW": 1.02, "HSE06-D3(BJ)": 1.14}, "log10_rate_constant_per_second": {"r²SCAN+rVV10": [0.0, 2.3, 3.9, 5.1], "rev-vdW-DF2": [0.7, 2.9, 4.4, 5.5], "optB88-vdW": [0.1, 2.4, 4.0, 5.1], "HSE06-D3(BJ)": [-1.4, 1.2, 3.0, 4.3], "spread": [2.1, 1.7, 1.4, 1.2]}}, "log10_reverse_rate_constant_per_second": {"r²SCAN+rVV10": [2.6, 4.5, 5.8, 6.7], "rev-vdW-DF2": [3.6, 5.3, 6.5, 7.3], "optB88-vdW": [2.9, 4.8, 6.0, 6.9], "HSE06-D3(BJ)": [2.0, 4.0, 5.4, 6.4], "spread": [1.6, 1.3, 1.1, 0.9]}, "desorption_of_its_by_product": {"log10_prefactor_per_second_at_250_C": 20.5, "arrhenius_activation_energy_eV_at_250_C": {"r²SCAN+rVV10": 1.51, "rev-vdW-DF2": 1.21, "optB88-vdW": 1.54, "HSE06-D3(BJ)": 1.49}, "log10_rate_constant_per_second": {"r²SCAN+rVV10": [2.5, 6.0, 8.3, 9.9], "rev-vdW-DF2": [6.1, 8.9, 10.7, 12.0], "optB88-vdW": [2.1, 5.6, 8.0, 9.7], "HSE06-D3(BJ)": [2.8, 6.2, 8.5, 10.1], "spread": [4.0, 3.3, 2.7, 2.3]}}, "log10_chance_that_a_colliding_molecule_reacts_before_it_leaves": {"r²SCAN+rVV10": [-8.8, -7.7, -7.2, -6.8], "rev-vdW-DF2": [-10.0, -8.9, -8.2, -7.7], "optB88-vdW": [-10.8, -9.0, -8.2, -7.7], "HSE06-D3(BJ)": [-11.6, -10.2, -9.3, -8.6], "spread": [2.8, 2.5, 2.1, 1.8]}, "log10_rate_per_site_per_second_if_it_were_the_only_reaction": {"r²SCAN+rVV10": [-4.1, -3.0, -2.5, -2.1], "rev-vdW-DF2": [-5.2, -4.2, -3.5, -3.0], "optB88-vdW": [-6.1, -4.2, -3.5, -3.0], "HSE06-D3(BJ)": [-6.8, -5.5, -4.6, -3.9], "spread": [2.7, 2.5, 2.1, 1.8]}}, {"equation": "C₄H₁₂NSi* + H₂O → C₄H₁₃NOSi + H*", "vibrations": "calculated and estimated", "over_its_transition_state_from_the_bound_molecule": {"log10_prefactor_per_second_at_250_C": 11.6, "log10_rate_constant_per_second": {"r²SCAN+rVV10": [-1.5, 1.0, 2.7, 4.0], "rev-vdW-DF2": [-1.1, 1.4, 3.0, 4.2], "optB88-vdW": [-1.2, 1.3, 2.9, 4.2], "HSE06-D3(BJ)": [-1.8, 0.7, 2.5, 3.8], "spread": [0.7, 0.7, 0.5, 0.4]}}, "log10_rate_per_site_per_second_if_it_were_the_only_reaction": {"r²SCAN+rVV10": [-5.2, -4.3, -3.7, -3.2], "rev-vdW-DF2": [-7.0, -5.8, -4.9, -4.3], "optB88-vdW": [-6.6, -5.3, -4.5, -4.0], "HSE06-D3(BJ)": [-7.3, -6.0, -5.1, -4.4], "spread": [2.1, 1.7, 1.4, 1.2]}}]}, "notes_on_the_results": {"doubts": ["This is one patch of 1.5 nm² of one glass, whose sites differ from each other and from other patches'. It has a hollow about 5 Å deep. In r²SCAN+rVV10 its three water molecules gain 1.35, 1.05 and 0.44 eV in turn, so the last is too weakly bound to stay even in moist air, and the second would probably desorb in a hot, dry reactor.", "The layer is crowded, in that its weakest molecule gains 0.3 eV less than a lone one in r²SCAN+rVV10. Any one molecule's loss can relieve that, so a fast loss may only thin the layer."]}, "run_times": ["r²SCAN+rVV10 relaxation in our DFT code, with the learned potential PET-MAD choosing the steps, 10 runs (151 to 171 atoms): 72 to 325 s each on 16 vCPUs (AMD EPYC).", "r²SCAN+rVV10 single point in our DFT code, with a search for lower electronic states, 18 runs (151 to 171 atoms): 137 to 226 s each on 16 vCPUs (AMD EPYC, Intel Xeon).", "r²SCAN+rVV10 relaxation of a molecule in our DFT code, with the learned potential PET-MAD choosing the steps, 3 runs (3 to 20 atoms): 14 to 51 s each on 8 vCPUs (AMD EPYC).", "r²SCAN+rVV10 single point of a molecule in our DFT code, with a search for lower electronic states, 3 runs (3 to 20 atoms): 15 to 65 s each on 8 vCPUs (AMD EPYC).", "search for the step's paths with the learned potential PET-MAD and D3(BJ), 2 runs (171 atoms): 3,885 to 5,838 s each on 32 vCPUs (AMD EPYC, Intel Xeon).", "r²SCAN+rVV10 search for saddles and their ends in our DFT code, with the learned potential PET-MAD choosing the steps, 2 runs (171 atoms): 1,693 to 1,950 s each on 16 vCPUs (AMD EPYC).", "anneals by molecular dynamics, and relaxations with a learned potential, and not DFT, 2 runs (151 atoms): 49 to 68 s each on one shared H100.", "rev-vdW-DF2 single point of a molecule in our DFT code, with a search for lower electronic states, 3 runs (3 to 20 atoms): 9 to 52 s each on 8 vCPUs (AMD EPYC).", "optB88-vdW single point of a molecule in our DFT code, with a search for lower electronic states, 3 runs (3 to 20 atoms): 16 to 66 s each on 8 vCPUs (AMD EPYC, Intel Xeon).", "HSE06-D3(BJ) single point of a molecule in our DFT code, with a search for lower electronic states, 3 runs (3 to 20 atoms): 10 to 62 s each on 8 vCPUs (AMD EPYC).", "rev-vdW-DF2 single point in our DFT code, with a search for lower electronic states (168 atoms): 85 s on 16 vCPUs (AMD EPYC).", "optB88-vdW single point in our DFT code, with a search for lower electronic states (168 atoms): 80 s on 16 vCPUs (AMD EPYC).", "HSE06-D3(BJ) single point in our DFT code, with a search for lower electronic states (168 atoms): 29 s on one H200.", "rev-vdW-DF2 single points on 5 structures in our DFT code, with a search for lower electronic states (171 atoms): 417 s on 16 vCPUs (AMD EPYC).", "optB88-vdW single points on 5 structures in our DFT code, with a search for lower electronic states (171 atoms): 391 s on 16 vCPUs (AMD EPYC).", "HSE06-D3(BJ) single points on 5 structures in our DFT code, with a search for lower electronic states (171 atoms): 149 s on one H200.", "rev-vdW-DF2 single points on 4 structures in our DFT code, with a search for lower electronic states (171 atoms): 295 s on 16 vCPUs (AMD EPYC).", "optB88-vdW single points on 4 structures in our DFT code, with a search for lower electronic states (171 atoms): 285 s on 16 vCPUs (AMD EPYC).", "HSE06-D3(BJ) single points on 4 structures in our DFT code, with a search for lower electronic states (171 atoms): 75 s on one H200.", "r²SCAN+rVV10 force constants by finite differences in our DFT code, 15 runs (151 to 171 atoms): 149 to 1,662 s each on 16 vCPUs (AMD EPYC, Intel Xeon).", "r²SCAN+rVV10 force constants by finite differences in our DFT code, 2 runs (3 to 20 atoms): 57 to 1,269 s each on 8 vCPUs (AMD EPYC)."]}